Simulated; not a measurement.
{"formula": "CrPd12Sb3", "space_group": "P4/mmm", "property": "electric field gradients and quadrupole couplings", "method": {"name": "r²SCAN", "program": "dft", "known_error": "In our tests on 74 crystals, none a known magnet or with a U, 83 quadrupole couplings lay typically 10% from the measured ones, but small ones can be far off, and in four salts with nearly degenerate d orbitals Fe's Mössbauer splittings were mostly 1.6 to 3 times too large."}, "notes": ["Spin–orbit coupling is left out, which can move the gradients at and beside Sb. In our tests it moved some heavy elements' by next to nothing, and Bi's in Bi₂Se₃ by over half.", "The gradients are those of the magnetic state, whose order, uneven filling of the orbitals or slight distortion can give a site a gradient or an asymmetry that the structure's symmetry forbids. An NQR line leaves out the hyperfine field of that order, which would split it.", "The remaining notes are on the crystal's structure and ground state.", "r²SCAN puts the magnetic metals Cr, Fe and Co too low in energy beside many of their compounds, so one that has been made can seem unstable, most of all where that element is among its competing phases.", "r²SCAN can give a metal moments that are too large, or that the real one lacks, and can choose the wrong order."], "caution": "Some of these results are doubtful; see the notes after them.", "values": {"sites": null}, "structure": {"cell": {"a": 3.992, "c": 15.974}, "sites": [["Cr", "1a", 0, 0, 0], ["Pd", "1c", 0.5, 0.5, 0], ["Pd", "1d", 0.5, 0.5, 0.5], ["Pd", "2h", 0.5, 0.5, 0.2513], ["Pd", "4i", 0, 0.5, 0.1211], ["Pd", "4i", 0, 0.5, 0.3747], ["Sb", "1b", 0, 0, 0.5], ["Sb", "2g", 0, 0, 0.2389]], "relaxed_in": "r²SCAN", "starting_structure": "a calculated one from the Alexandria database"}, "ground_state": {"method": "r²SCAN", "program": "dft", "energy_above_hull_meV_per_atom": 38, "magnetic_order": "antiferromagnetic"}, "notes_on_the_results": {"notes": ["The gradients are for atoms at rest. Vzz is the tensor's principal value of largest size, in 10²¹ V/m², and η its asymmetry. C_Q is the size of eQVzz/h, for ¹²¹Sb, which has spin 5/2 and Q = −543 mb (Stone, IAEA, INDC(NDS)-0833, 2021). A site's number counts its element's sites in the structure's order. None is given as a value, since a gradient at Sb didn't settle.", "At Sb1, Vzz = +0.162 along c and η = 0, so ¹²¹Sb has C_Q = 2.13 MHz and its highest NQR line at 0.638 MHz.", "The gradient at Sb2 didn't settle, since its Vzz of about −0.45 changes by 0.11 on a coarser mesh of k-points.", "By Löwdin's projections, Sb1's p orbital along the axis of Vzz holds 1.02 electrons, and the two across it 1.03 each on average. These counts move charge from anions to cations, so they compare only between sites with like neighbours, and to about 0.03 electron. In our tests an imbalance of under 0.2 electron followed the gradient poorly.", "Vzz at other sites: Cr −2.05, Pd1 −3.35, Pd2 −9.39, Pd3 −9.52, Pd4 −6.19, Pd5 −8.84.", "At another element's site that isn't called unsure, a coarser mesh of k-points may change the gradient by up to a quarter, or by 0.04 × 10²¹ V/m² where it is small."]}, "run_times": {"this_property": ["r²SCAN single point with electric field gradients, 2 runs (32 atoms, spin-polarised): 86 s (243 k-points) and 2.2 min (128 k-points) on 16 vCPUs.", "r²SCAN single point (32 atoms, 324 k-points, spin-polarised): 3.7 min on 16 vCPUs (AMD EPYC).", "Together these used 2.0 vCPU-hours."]}}